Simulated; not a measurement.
{"formula": "Sr3SmRhO6", "space_group": "R-3c", "property": "barrier to an ion's migration", "of": {"ion": "Sr", "charge": 2, "mechanism": "interstitial", "path": "the easiest"}, "method": {"name": "HSE06 in a supercell, on paths from nudged elastic bands in the learned potential PET-OMat", "program": "Our DFT code, with UPET 0.3.1 and ASE 3.30 for the paths", "known_error": "In our tests on 21 barriers of charged defects in insulators, nearly all of them vacancies, HSE06 missed the measured one by 0.16 eV on average and was too low in 17, where r²SCAN missed by 0.13 eV."}, "notes": ["The barrier is the least energy, above the lowest form of one isolated interstitial, at which the hops that were found join into an endless path. The energy to make the interstitial, its binding to other defects, and zero-point motion are left out.", "The potential's own figures, the hops' lengths and the size corrections come from structures that the learned potential PET-OMat relaxed and DFT didn't. The potential was trained on PBE, and has no notion of charge.", "Each energy has its own size correction, for the strain between the defect and its periodic copies, which the potential finds in a cell of 198 atoms.", "HSE06 samples the supercell's whole zone with one special k-point.", "The search follows a limited number of forms and hops, and can miss a lower path.", "Fixed settings of the search for hops, unless a run says otherwise: BFGS relaxes the defect's forms to 0.015 eV/Å or for 150 steps, whichever comes first. Each hop is first relaxed halfway along, in up to 5 of the roomiest ways past the atoms in between. Only hops that may bear on a barrier, and a few more, get a band, by one of those ways. Another way gets one only if its middle lies below that band's top, so a lower way can be missed. A band starts with 5 to 9 images between its ends, and has springs of 1 eV/Å² and the improved tangent. FIRE moves it to 0.3 eV/Å or for 25 steps, and then, with its top image climbing and looser limits for the others, to 0.04 eV/Å or for 80 steps. A band that passes a resting place is split there. A top image that hasn't settled is then moved on its own, by BFGS. A hop is given up if its ends relax to other places, if over 0.12 eV/Å is left on its top image, or if an atom jumps over 2.2 Å between images. In a larger cell BFGS relaxes each form and saddle to 0.01 eV/Å or for 110 steps, with a saddle kept from moving along its unstable mode, or along its band if none is found. It counts as lost there if its fastest atom's distance to one of its 4 nearest neighbours changes by over 0.3 Å. Any band still running 120 minutes into the search is stopped, and so is any relaxation at 180 minutes.", "Fixed settings of the denser bands in PET-OMat: up to 12 hops that still have no saddle, and may decide the easiest path or the barrier that was asked for, get such bands from two starts, and keep the lower. Those have 7 to 35 images between their ends, whatever number the run has set, and springs of 5 eV/Å². FIRE moves them whole for up to 250 steps, and only then do their top images climb, by BFGS. They are given up 220 minutes into the search, and in this potential the search's other two limits on time are 180 minutes longer than usual.", "Fixed settings of DFT's correction of a hop: it takes up to 10 quasi-Newton steps, which start from the potential's force constants and move no atom over 0.2 Å. They end once the next is predicted to change the energy by under 0.02 eV, or 0.06 after the last that is allowed, and that change is added. A saddle whose first forces reach 0.15 eV/Å (rms) is also tested by a step off it, if any step is left. HSE06 takes its own such steps after the semilocal functional's, from that one's geometry and force constants wherever it has settled the cell.", "The remaining notes are on the crystal's structure and ground state.", "Sm is calculated as trivalent, with its 4f electrons held in the core, so their moment and levels are left out. Its PAW file is pslibrary's, regenerated with an added f projector that was set by agreement with VASP.", "Sm's empty 4f level may really lie below the conduction band, and narrow the gap.", "The gap in r²SCAN is usually too narrow, unless a real 4f level lies inside it."], "caution": "Some of these results are doubtful; see the notes after them.", "structure": {"cell": {"a": 9.808, "c": 11.466}, "sites": [["Sr", "18e", 0.3698, 0, 0.25], ["Sm", "6a", 0, 0, 0.25], ["Rh", "6b", 0, 0, 0], ["O", "36f", 0.0235, 0.1816, 0.3908]], "relaxed_in": "r²SCAN", "starting_structure": "a calculated one from the Materials Project"}, "values": {"barrier_eV": 0.29, "path_crosses_the_crystal": "along c", "hops_calculated_in_DFT": [{"between": "two like interstitial sites", "atoms_move_by_Å": [2.14, 2.13], "saddle_above_the_lowest_form_eV": 0.29}], "neighbours_of_the_ion_that_moves_farthest": {"at_the_limiting_saddle": "4 O at 2.27 to 2.46 Å, 1 more O at 2.71 Å and 1 Sm at 2.85 Å", "nearest_other_atom_there": "Sr at 2.78 Å", "nearest_O_there_had_they_not_moved": "2.13 to 2.44 Å", "nearest_O_when_it_is_on_its_lattice_site": "8 at 2.55 to 2.74 Å"}, "size_correction_in_the_barrier_eV": -0.03, "by_the_learned_potential_alone": {"barrier_eV": 0.28, "energies_along_the_limiting_hop_without_size_correction_eV": [0.0, 0.07, 0.22, 0.31, 0.26, 0.1, 0.01], "limiting_hop_bows_by_Å": 0.1}}, "ground_state": {"method": "r²SCAN", "program": "our DFT code", "energy_above_hull_meV_per_atom": 0, "magnetic_order_without_4f_moments": "none"}, "notes_on_the_results": {"notes": ["The supercell has 66 atoms and repeats every 9.8 Å, with the crystal's lattice held. The interstitial is made by adding Sr²⁺, against a uniform background charge, so no polaron goes with it. The lattice is r²SCAN's, and HSE06's own could give another barrier. The potential has no notion of charge, so its own energies may be those of another charge.", "As the potential relaxes it, without DFT, the interstitial is at (0.44, 0.11, 0.08), with 6 O at 2.29 to 2.59 Å, 1 Sm at 2.66 Å and 2 Sr at 2.75 Å.", "For comparison, r²SCAN by our DFT code puts the limiting saddle 0.31 eV above the same form of the interstitial, with the same correction for the cell's size, where HSE06 has 0.29.", "On the interstitial as r²SCAN had relaxed it, HSE06 found forces of 0.16 eV/Å (rms), and took 1 step, which moved atoms by up to 0.02 Å. On the saddle as r²SCAN had relaxed it, HSE06 found forces of 0.16 eV/Å (rms), and took 1 step, which moved atoms by up to 0.03 Å.", "Of 8 candidate hops, the potential has a finished band for each. With no correction for the cell's size, it has the limiting hop's top at 0.31 eV. The lowest hops that this calculation left to the potential are one in which 2 atoms move together, by 3.16 and 2.13 Å, with its top at 1.61 eV; one in which 2 atoms move together, by 3.99 and 2.13 Å, at 1.73 eV; another in which 2 atoms move together, by 3.16 and 2.13 Å, at 1.73 eV.", "HSE06's barrier was sought only for the easiest path. In the semilocal functional, the easiest path takes 0.31 eV, and joining hops into one network in all three directions takes 1.50 eV, by a calculation that rests partly on structures which only the potential relaxed.", "To the potential this lattice is squeezed, with a mean pressure of 2.8 GPa, which can shift its own values.", "In the supercell the potential has 0.31 eV for the saddle that limits its own easiest path, and on the same structures, with no atom moved, a second potential, MACE-MPA-0, has 0.31 eV."]}, "run_times": {"this_property": ["Our DFT code, HSE06 single point, 6 runs: from 36 s (22 atoms, 3×3×3 k-mesh) to 2.1 min (67 atoms, 1 k-point, charged cell) on 16 vCPUs (AMD EPYC), summing to 9.4 min.", "Our DFT code, r²SCAN single point, 6 runs: from 7 s (22 atoms, 3×3×3 k-mesh) to 42 s (67 atoms, 1 k-point, charged cell) on 4 vCPUs, summing to 2.7 min.", "The learned potential PET-OMat, relaxations and nudged elastic bands for an interstitial's hops, then single points of the smaller cell in MACE-MPA-0 (67 atoms, at least 8 paths, minima and saddles relaxed again with 199 atoms): 13 min on 16 vCPUs (AMD EPYC).", "The learned potential PET-OMat, finite-difference Hessian to precondition DFT's steps, 2 runs (67 atoms): 38 to 94 s each on 4 vCPUs (AMD EPYC).", "Together these used 6.2 vCPU-hours."]}}